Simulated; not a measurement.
{"formula": "Sr2ScGaS5", "space_group": "Cmc2_1", "property": "point defect", "of": {"defect": "Sc vacancy"}, "method": {"name": "r²SCAN supercell at one k-point, searched from several starting structures in PBEsol, corrected for its size, and set against HSE06's band edges", "program": "VASP 6.6.1, with our DFT code for the band edges and the permittivity, and pydefect 0.10.1 for the correction"}, "notes": ["Charges from +1 to −3 were calculated, in a supercell of 54 atoms whose images lie 10.5 Å apart. There, at one mean-value k-point, away from Γ, VASP relaxed 40 defect structures with PBEsol, and then, with r²SCAN, the best at each charge that the defect held. A relaxation stops, often at its first step in the second functional, once it is predicted to gain under 4 meV more in the first or 8 meV in the second, and that gain is counted. One that runs out of steps may have up to 50 meV left. The size correction (after Kumagai and Oba) uses a static permittivity of 12.9 to 14.4 by axis.", "At a charge of −1 or above, the vacancy's holes can bond the anions around it in many ways. So further starting structures brought those anions together, or moved one towards the empty site. The most promising new structures, if any, were also relaxed in r²SCAN, and count where it finds them clearly lower. A still lower one isn't ruled out.", "The remaining notes are on the crystal's structure and ground state.", "The gap in r²SCAN is typically 20 to 30% too narrow, by our tests."], "caution": "Some of these results are doubtful; see the notes after them.", "values": {"host_band_gap_eV": 2.93, "stable_charges": [1, -1, -3], "further_charges_may_be_stable": true, "transition_levels": [{"charges": "+1/-1", "above_valence_band_eV": 1.16, "below_conduction_band_eV": 1.77}, {"charges": "-1/-3", "above_valence_band_eV": 1.57, "below_conduction_band_eV": 1.36}], "formation_energy_with_fermi_level_at_valence_band_top_eV": {"+1": 0.74, "-1": 3.06, "-3": 6.21}, "formation_energy_with_fermi_level_in_mid_gap_eV": 1.59, "growth_for_these_energies": {"favours_the_defect": "most", "chemical_potentials_from_elements_at_0_K_eV": {"Sc": -5.63}, "in_equilibrium_with": ["the phases into which the crystal would decompose, in its place", "elemental S", "solid SrS from the Materials Project", "solid SrSc₂S₄ from the Materials Project"]}, "opposite_growth": {"chemical_potentials_from_elements_at_0_K_eV": {"Sc": -3.27}, "in_equilibrium_with": ["the phases into which the crystal would decompose, in its place", "elemental Ga", "solid SrGa₂S₄ from the Materials Project", "solid SrSc₂S₄ from the Materials Project"], "adds_to_formation_energy_eV": 2.36}}, "structure": {"cell": {"a": 3.861, "b": 17.436, "c": 12.265}, "sites": [["Sr", "4a", 0, 0.1177, 0], ["Sr", "4a", 0, 0.1299, 0.3634], ["Sc", "4a", 0, 0.2101, 0.6566], ["Ga", "4a", 0, 0.4404, 0.2476], ["S", "4a", 0, 0.0502, 0.6421], ["S", "4a", 0, 0.2919, 0.0191], ["S", "4a", 0, 0.3131, 0.3046], ["S", "4a", 0, 0.3509, 0.678], ["S", "4a", 0, 0.4989, 0.9062]], "relaxed_in": "r²SCAN", "starting_structure": "a calculated one from the Alexandria database"}, "ground_state": {"method": "r²SCAN", "program": "our DFT code", "energy_above_hull_meV_per_atom": 13, "magnetic_order": "none"}, "notes_on_the_results": {"notes": ["Aligned by the mean electrostatic potential, HSE06's valence-band top lies 0.39 eV below r²SCAN's, and its conduction-band bottom 0.26 eV above r²SCAN's, whose gap is 2.29 eV with the supercell's settings. Unless it is said below, a deep level stays put while those edges move, so its depth changes by that edge's shift.", "The level (+1/−1) is where those two charges cross, but the charge 0 may be stable between them, since its hole might trap itself in so polar a crystal, and no distortion that would trap it was calculated. The charge of +1 may not be stable at all, since the state at a charge of 0 may lie lower. The level (−1/−3) takes more than one electron at once (negative U), and there the charge −2 lies 0.19 eV higher with its hole self-trapped (and its self-interaction taken out).", "At a charge of −3, its 6 nearest S (at first 2.47 to 2.79 Å away) move by 0.1 to 0.5 Å outwards. At a charge of −1, one S atom nearby moves 1.2 Å towards the site, and then has 1 S at 2.09 Å and 1 Ga at 2.37 Å. At a charge of +1, one S atom nearby moves 1.2 Å towards the site, and then has 1 S at 2.09 Å and 1 Ga at 2.37 Å, while one other S atom moves 1.1 Å towards the site, and 4 atoms have between them formed 2 S–S bonds of 2.09 Å.", "These energies put the crystal 13 meV per atom above its competing phases of other formulas, which is within the functional's error, so it is taken as level with them, which narrows the chemical potentials' range or fixes them.", "The following capture's numbers are only for information, and aren't settled, since one of its two states is never stable. At a charge of −2 the defect can capture an electron from the conduction-band bottom, which frees 1.54 eV. The atoms then move, by 3.1 amu^½ Å in mass-weighted distance, and give 0.54 eV to phonons, so the emission peaks at 1.00 eV. Of that relaxation, 0.20 eV is the correction for the cell's size, mostly for the ions' polarisation beyond it. The motion and its forces are only those within the cell. By the forces that set off that motion, the phonons' mean energy is 26 meV, and so the Huang–Rhys factor is 21. That makes the band 0.28 eV wide at half its height in the cold, and 0.41 eV at 300 K. The two states' parabolas cross 0.46 eV up, which is the classical barrier to capture without light. Any error in HSE06's gap passes into these energies. This capture is at the level (−2/−3), 1.39 eV above the valence-band top and 1.54 eV below the conduction-band bottom. That isn't among the levels above, since the state at a charge of −2 misses being stable by 0.19 eV where it comes nearest. In that state the hole traps itself. 67% of its orbital is on one S, with 6% on another S nearby. The first S's bond to Sc, of 2.52 Å, lengthens by 0.18 Å, and its 3 bonds to Sr, of 2.89 to 2.94 Å, lengthen by between 0.10 and 0.16 Å.", "These further numbers aren't settled. A state at a charge of 0 isn't counted, since this method can't put a further, loosely held hole on the same footing as the trapped first one. If it is counted, then by r²SCAN's own states, at +1, 0, −1, −2 and −3, without the trapped one, the metastable (0/−1) lies 0.78 eV above the valence-band top.", "With the Fermi level at the valence-band top, Ga on Sc's site and a distant vacancy of Ga together cost 0.7 eV less, so there this vacancy may turn into such a pair.", "With the Fermi level at the valence-band top, the formation energy is 4.82 eV at a charge of −2. By these runs that charge is never stable.", "With the Fermi level less than 0.86 eV below the conduction-band bottom its energy is below zero, so it would form until it had pushed the Fermi level back.", "The size correction reaches 1.5 eV, so the energy at a charge of −3 is less sure. Only the nearest neighbours are listed, so longer bonds may be left out. HSE06 often makes so wide a gap too narrow, by a few tenths of an eV or, in the widest, by over 2 eV, so levels may lie further from one edge or both than is given, and one just inside the true gap may be missed. The edges' error also passes into the formation energies of charged states, and of those with a shallow or localised carrier."], "on_the_method": {"known_error": "This sort of defect wasn't checked systematically, but donors' levels deeper than 0.1 eV were 0.4 eV from measured ones on average, and anion vacancies' 0.6 eV; formation energies were 0.5 eV off for Schottky and Frenkel pairs, nearly all in halides, and a like calculation of neutral oxygen vacancies was 0.8 eV off."}}, "run_times": {"this_property": ["Our DFT code, r²SCAN single point (18 atoms, 24 k-points): 8 s on 4 vCPUs (AMD EPYC).", "Our DFT code, HSE06 single point (18 atoms, 24 k-points): 2.7 min on 16 vCPUs (Intel Xeon).", "Our DFT code, r²SCAN single point with band energies (18 atoms, 81 k-points, bands at 4 k-points): 87 s on 4 vCPUs (Intel Xeon).", "Our DFT code, r²SCAN DFPT Γ-point phonons, permittivity and Born charges with their ground state (18 atoms, 40 k-points, further k-points of its own for the field's response): 88 s on 16 vCPUs (AMD EPYC).", "pydefect, finite-size charge corrections, 47 runs: 2 to 4 s each on 4 vCPUs (AMD EPYC), summing to 1.9 min.", "Its runs, timed or not, include those on the perfect crystal, and any on an element, but not those behind its hull of competing phases."]}}